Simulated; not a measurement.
{"material": "amorphous Si₆₂Al₂₀B₁₂P₆ oxide", "nominal_atomic_percent": {"Al": 6.97, "B": 4.18, "O": 65.16, "P": 2.09, "Si": 21.6}, "how_its_cells_were_made": "The learned potential PET-MAD-S 1.6 cooled 6 melts of about 101 atoms (starting temperature 4300 to 4500 K) at 120 K/ps, with its pressure corrected to DFT's, to 45% of their starting temperature, and then to 300 K in a few ps. VASP, in r²SCAN+rVV10 without spin, then relaxed each glass's atoms and volume at 0 K. Springs kept the hot anions from pairing. So fast a quench leaves more disorder than a real glass has, and the composition may really crystallise or unmix.", "cells": 6, "density": {"method": "The volume that VASP's r²SCAN+rVV10 gave after the learned potential's quench.", "known_error": "It was 4% from the measured density (root mean square) in 45 oxide glasses and dense films.", "g_per_cm3": 2.29}, "thermal_conductivity": {"method": "Calculated by the harmonic theory of Allen and Feldman, in r²SCAN+rVV10 without spin, by our plane-wave PAW DFT code. That relaxed each cell's atoms again at its volume, to 0.003 eV/Å, and found its force constants by perturbation theory, at 500 eV and Γ. They were interpolated to 4×4×4 wavevectors, with the long-ranged forces of the Born charges. A mode's diffusivity sums its couplings to the others by the heat flux, and we gave that sum's delta function a Gaussian's standard deviation of 1.5 to 1.6 meV, which is four spacings of the lower half of the modes. The modes have Bose–Einstein statistics, and the structure is frozen at every temperature. Anharmonicity, the long free paths of sound waves, any electrons' heat and a film's interfaces are left out.", "known_error": "It usually reads low, and it failed its check on films. For about 55 bulk oxide glasses at room temperature, it gave a median 0.8 of the measured value, and 0.65 to 1.1 for eight in ten. About a quarter of those were measured as diffusivities, which we multiplied by our own heat capacities. For 19 oxide and nitride films the median was 0.8 too, but that range was 0.5 to 1.6, and it predicted the changes between one laboratory's films no better than assuming none. In–Zn and In–Ga–Zn oxides read 0.45 to 0.75, and no oxide of Hf or Zr could be checked. Other temperatures are nearly unchecked, and the cold values can be much lower still, as Si₃N₄'s was at 100 K.", "numerical_tests": "In tests on three to fourteen oxide cells each, other k-points, a higher cutoff or HSE06 moved the value at 300 K by under 2%. Twice the atoms moved Al₂O₃'s by 2%, and SiO₂'s by −1 ± 8%. VASP's force constants, with our own sum, agreed within 3% in two cells.", "at_300_k_w_per_m_k": 0.876, "its_standard_error_over_the_cells": 0.03, "by_cell_at_300_k_w_per_m_k": {"1": 0.974, "2": 0.859, "3": 0.795, "4": 0.818, "5": 0.904, "6": 0.907}, "thermal_diffusivity_at_300_k_mm2_per_s": 0.505, "by_temperature_w_per_m_k": {"100 K": 0.432, "150 K": 0.603, "200 K": 0.723, "250 K": 0.81, "300 K": 0.876, "400 K": 0.967, "500 K": 1.02, "600 K": 1.06}}, "minimum_thermal_conductivity": {"method": "Cahill and Pohl's formula, for comparison, with the speeds of sound from Voigt's averages of VASP's r²SCAN+rVV10 elastic constants. For those a learned potential proposed how the ions follow a strain.", "known_error": "For about 75 oxides and nitrides, the value at 300 K was a median 1.0 times the measured one, and 0.7 to 1.6 for eight in ten. Such cells' Young's moduli average about a fifth under the measured ones, so the speeds are probably a tenth low.", "longitudinal_and_transverse_speeds_km_per_s": [5.96, 3.48], "at_300_k_w_per_m_k": 1.1, "at_high_temperature_w_per_m_k": 1.2}, "thermodynamics": {"method": "Our harmonic sums over the same r²SCAN+rVV10 modes of our DFT code, at constant volume.", "known_error": "They weren't checked against measurements. They leave out anharmonicity, expansion, the glass transition and the configurational entropy.", "heat_capacity_j_per_g_k": {"100 K": 0.27, "150 K": 0.423, "200 K": 0.553, "250 K": 0.663, "300 K": 0.756, "400 K": 0.898, "500 K": 0.996, "600 K": 1.06}, "vibrational_entropy_at_300_k_j_per_k_and_mole_of_atoms": 14.1, "zero_point_energy_mev_per_atom": 105.0}, "vibrations": {"method": "Our sums over the same harmonic r²SCAN+rVV10 modes and Allen–Feldman diffusivities of our DFT code, with the cells pooled. A participation ratio is 1 where all atoms share a mode's energy equally.", "known_error": "They weren't checked against measurements. In four cells of various glasses, VASP's wavenumbers agreed within about 5 cm⁻¹ (root mean square). So small a cell describes the lowest band poorly, and overstates a localised mode's participation ratio.", "columns": ["per cent of the modes", "their mean diffusivity in mm²/s", "per cent of the conductivity at 300 K", "their mean participation ratio at Γ", "per cent of the infrared intensity at Γ, by the Born charges of every cell"], "by_wavenumber_per_cm": {"0 to 100": [6.1, 0.889, 17.9, 0.49, 0.1], "100 to 200": [11.6, 0.724, 27.0, 0.49, 0.3], "200 to 300": [11.7, 0.585, 20.4, 0.45, 1.2], "300 to 400": [12.5, 0.446, 14.9, 0.46, 4.4], "400 to 500": [10.6, 0.323, 8.0, 0.43, 8.7], "500 to 600": [6.5, 0.294, 3.7, 0.37, 4.2], "600 to 700": [6.7, 0.316, 3.3, 0.3, 4.3], "700 to 800": [7.1, 0.261, 2.4, 0.3, 6.2], "800 to 900": [5.0, 0.13, 0.7, 0.18, 6.9], "900 to 1000": [3.3, 0.06, 0.1, 0.09, 8.3], "1000 to 1100": [6.8, 0.147, 0.5, 0.15, 25.5], "1100 to 1200": [7.2, 0.246, 0.7, 0.2, 16.5], "1200 to 1300": [2.3, 0.194, 0.1, 0.11, 4.5], "1300 to 1400": [1.4, 0.095, 0.0, 0.05, 4.4], "1400 to 1500": [0.8, 0.111, 0.0, 0.03, 3.6], "1500 to 1600": [0.3, 0.038, 0.0, 0.02, 1.1]}}, "dielectric_response": {"method": "Perturbation theory in r²SCAN+rVV10 by our DFT code, on a shifted 2×2×2 mesh, with the ions' part from the harmonic modes at Γ. One soft mode can dominate that part in a cell, so these are medians over every cell.", "known_error": "These weren't themselves checked against measurements. In 356 oxide cells both constants were a median 2% above those of a method in VASP, whose static constant erred by about 25% against measured oxides. That one was 1.6 to 1.8 times too high for five of nine films with much La or Zr, and only 0.4 to 0.6 of the four highest measured constants, those of Nb₂O₅, SrTa₂O₆, LaLuO₃ and a bismuth borate.", "electronic_dielectric_constant": 2.21, "static_dielectric_constant": 4.22, "mean_born_charges_e": {"Al": 2.69, "B": 2.25, "O": -1.6, "P": 3.49, "Si": 3.21}}, "run_times": ["r²SCAN+rVV10 relaxation, perturbation theory with a field and Allen–Feldman sums in our DFT code, 6 runs (98 to 104 atoms): 383 to 518 s each on 16 vCPUs (AMD EPYC)."]}